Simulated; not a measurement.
{"formula": "Ni11Ge2Se4", "space_group": "P4mm", "property": "magnetocrystalline anisotropy and orbital moments", "method": {"name": "r²SCAN with spin–orbit coupling, in the projected form, by second variation, summed by tetrahedra, without the spins' canting", "program": "dft", "known_error": "On 20 ferromagnetic metals in our tests, given their measured structures and orders, it had the measured easy direction for 16 and the anisotropy constant within a factor of two for 10, but another order can reverse its sign. r²SCAN has no unique form for spins that can tilt. On 60 random magnets with small cells, in the DFT code but with smearing, older PAW data and coarser k-meshes, the spin–orbit part in its multicollinear form, which we trust less, differed from the projected form's by a median of 21%, and had the other sign for 6."}, "notes": ["The anisotropy is for 0 K, and includes the dipolar energy. We haven't tested the orbital moments against measurements."], "caution": "The crystal's structure or ground state is in some doubt; see the notes after the results.", "structure": {"cell": {"a": 3.572, "c": 18.1}, "sites": [["Ni", "1a", 0, 0, 0], ["Ni", "1a", 0, 0, 0.302], ["Ni", "1b", 0.5, 0.5, 0.5043], ["Ni", "2c", 0.5, 0, 0.0956], ["Ni", "2c", 0.5, 0, 0.4084], ["Ni", "2c", 0.5, 0, 0.5996], ["Ni", "2c", 0.5, 0, 0.9046], ["Ge", "1a", 0, 0, 0.503], ["Ge", "1b", 0.5, 0.5, 1], ["Se", "1a", 0, 0, 0.1765], ["Se", "1a", 0, 0, 0.8231], ["Se", "1b", 0.5, 0.5, 0.3191], ["Se", "1b", 0.5, 0.5, 0.681]], "relaxed_in": "r²SCAN+rVV10", "starting_structure": "a calculated one from the Materials Project"}, "values": {"anisotropy_constant_MJ_per_m3": -0.064, "anisotropy_energy_meV_per_magnetic_atom": -0.015, "easy_plane_at_right_angles_to": "c", "direction_is_clear_of_the_k_point_error": true, "orbital_moments_μB": {"spins along c": {"Ni2": 0.006, "Ni3": 0.004, "Ni4": 0.017, "Ni5": 0.012, "Ni6": 0.017, "Ni7": 0.022, "Se1": 0.002, "Se2": 0.003, "Se4": 0.002}, "spins along a": {"Ni2": 0.006, "Ni3": 0.004, "Ni4": 0.012, "Ni5": 0.009, "Ni6": 0.012, "Ni7": 0.016, "Se1": 0.001, "Se2": 0.002, "Se4": 0.002}}}, "ground_state": {"method": "r²SCAN+rVV10", "program": "dft", "energy_above_hull_meV_per_atom": 24, "magnetic_order": "ferrimagnetic", "kind_of_order_is_decided_in_this_method": false}, "notes_on_the_results": {"notes": ["In the calculated order, spins are parallel out to 2.53 Å, and opposed in all of the Ni4–Ni7 pairs at 3.46 Å and in none of the Ni4–Ni4 pairs at 3.57 Å. An element's sites are numbered as they come in the structure. The real crystal's pattern can be another.", "Spin–orbit coupling is added to the collinear state by second variation. In r²SCAN the spin moments within atomic spheres are Ni2 0.07, Ni3 −0.06, Ni4 0.26, Ni5 −0.14, Ni6 0.23, Ni7 −0.32, Se1 0.04, Se2 −0.05, Se4 0.03 μB.", "The spins lie in the plane at right angles to c. Along c they cost 0.0153 meV per magnetic atom more, so K = −0.064 MJ/m³, to within about 0.007 from the k-points and how they are summed.", "In meV per magnetic atom, the energy along a less that along c is made of −0.0122 from spin–orbit coupling in second variation with smearing, −0.0016 from removing the smearing and −0.0016 from the dipolar fields between the atoms (without a sample's shape). Half the change in each element's spin–orbit energy is Ni −0.0132, Ge −0.0024, Se +0.0040. That splits what two elements cause together equally between them, and would add up to the first part if second order were exact.", "Orbital moments are means over a site's atoms, projected on orthogonalised (Löwdin) atomic orbitals, in second variation, and positive where parallel to the atom's spin.", "The dipolar part is summed over the spin density of the run without spin–orbit coupling. It leaves out each atom's field on itself, taking an atom to be all the points that lie nearest to it. With touching spheres as the atoms, it would be −0.0015 meV per magnetic atom, in place of −0.0016.", "In its projected form, r²SCAN sees the spin density only along the direction that is being tested, so a tilt of the spins away from that direction has no exchange field. Symmetry lets the spins cant when they lie along some of these directions. The projected form leaves out the energy of that canting, which can exceed the whole anisotropy, and reverse its sign.", "The finest k-mesh has 1,296 points. The directions' energies are summed on it by tetrahedra, which have no smearing but converge more slowly with the k-mesh. The density, the spin and orbital moments and the elements' shares have a Gaussian smearing of 0.1 eV. The PAW data and the cutoff, of 528 eV, are the defaults of the DFT code.", "The remaining notes are on the crystal's structure and ground state.", "The magnetic order is undecided, since the lowest states are too close to rank with confidence. DFT often gives a metal weak moments that the real one lacks, so this one's may not be real."]}, "run_times": {"this_property": ["r²SCAN single point (17 atoms, 162 k-points, spin-polarised): 93 s on 8 vCPUs (Intel Xeon).", "NumPy and SciPy, dipolar sum over the spin density: 16 s on 8 vCPUs (Intel Xeon).", "r²SCAN single point with force-theorem magnetic anisotropy, continued from the converged state, 2 runs (17 atoms, 162 k-points, spin-polarised): 4.0 min and 15 min (1,296-point k-mesh for the non-self-consistent bands) on 8 vCPUs (Intel Xeon).", "Together these used 2.8 vCPU-hours."]}}